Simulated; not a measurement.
{"formula": "LaPO4", "space_group": "P6_222", "property": "surface energy and band edges", "of": {"face": "(1 0 -1 0)", "terminations": ["2 O, with 2 O at 0.85 Å and La2P2 at 1.18 Å beneath it as cut", "2 O, with LaP at 0.85 Å beneath it as cut"]}, "method": {"name": "r²SCAN on a slab, with HSE06 for the band edges that are marked so", "program": "dft", "known_error": "In our tests on ten faces, ionisation energies were on average 0.4 eV off in HSE06 and 0.8 in r²SCAN, and up to 1.1 and 1.7 too low (MgO), and seven faces' affinities 0.3 and 0.4 eV off on average, and up to 0.9 and 1.2; the surface energy is untested."}, "notes": ["The band edges are the crystal's own, and leave out the face's states in the gap, which either side may hold.", "The cut breaks 8.5 La–O (2.47 Å) bonds per nm², for the two new faces together.", "The slab's two sides differ, so its energy and stress are their means, and any pair of numbers is in the order of the terminations.", "The slab is bare and stoichiometric. A learned potential (PET-OMat) chose its cut and starting positions, from which r²SCAN relaxed it, with its middle held. A reconstruction may have been missed.", "The remaining notes are on the crystal's structure and ground state.", "A real form can lie above another if it is made at high pressure or temperature. DFT can also misrank two forms, as r²SCAN puts rutile above anatase, and hcp Co above bcc.", "The gap in r²SCAN is typically 20 to 30% too narrow, by our tests."], "values": {"mean_surface_energy_J_per_m2": 0.57, "ionisation_energy_eV": [7.58, 7.54], "electron_affinity_eV": [2.02, 1.98], "ionisation_energy_hse06_eV": [8.41, 8.37], "electron_affinity_hse06_eV": [1.37, 1.33], "filled_surface_states_above_valence_top_eV": 0.34, "empty_surface_states_below_conduction_bottom_eV": 0.4, "mean_tensile_surface_stress_averaged_over_directions_N_per_m": 1.1, "outer_atoms_move_out_from_slab_middle_A": [{"O": -0.06}, {"O": -0.02}]}, "structure": {"cell": {"a": 7.239, "c": 6.464}, "sites": [["La", "3c", 0.5, 0, 0], ["P", "3d", 0.5, 0, 0.5], ["O", "12k", 0.136, 0.4477, 0.3121]], "relaxed_in": "r²SCAN", "starting_structure": "a calculated one from the Materials Project", "slab": {"atoms": 54, "thickness_A": 18.8, "surface_cell": {"a": 6.46, "b": 7.24, "gamma": 90.0}}}, "ground_state": {"method": "r²SCAN", "program": "dft", "energy_above_hull_meV_per_atom": 36, "magnetic_order": "none"}, "notes_on_the_results": {"notes": ["The remaining notes are on the crystal's structure and ground state.", "The crystal lies 36 meV per atom above another structure of this formula, a measured one (COD 9001647) in space group P2_1/c."]}, "run_times": {"this_property": ["The learned potential PET-OMat, first guess at the structure, which DFT may not use (18 atoms): 8 s on 4 vCPUs (AMD EPYC).", "The learned potential PET-OMat, screening and relaxations of candidate slabs, 3 runs (at most 128 atoms): from 3.0 min (1 face) to 8.3 min (13 faces) on 16 vCPUs, summing to 14 min.", "r²SCAN single point, 13 runs (cell with vacuum): from 10 s (36 atoms, 12 k-points) to 5.3 min (144 atoms, 8 k-points) on 16 vCPUs, summing to 23 min.", "r²SCAN single point, 5 runs: from 23 s (18 atoms, 48 k-points) to 40 s (18 atoms, 88 k-points) on 4 vCPUs (Intel Xeon), summing to 2.8 min.", "r²SCAN relaxation in a fixed cell, 8 runs (cell with vacuum): from 29 s (36 atoms, 9 k-points, 6 steps) to 2.5 min (144 atoms, 3 k-points, 6 steps) on 16 vCPUs (Intel Xeon), summing to 11 min.", "r²SCAN single point with band energies, 4 runs (cell with vacuum): from 67 s (54 atoms, 12 k-points, bands at 20 k-points) to 7.0 min (144 atoms, 8 k-points, bands at 11 k-points) on 16 vCPUs, summing to 15 min.", "r²SCAN single point with band energies, 2 runs (18 atoms, bands at 1 k-point): 9 s (3×3×3 k-mesh) and 12 s (36 k-points) on 4 vCPUs (Intel Xeon).", "HSE06 single point with band energies (18 atoms, 3×3×3 k-mesh, bands at 4 k-points): 17 s on 16 vCPUs (AMD EPYC).", "HSE06 single point, 4 runs (cell with vacuum): from 31 s (36 atoms, 4 k-points) to 2.0 min (90 atoms, 2 k-points) on 16 vCPUs (Intel Xeon), summing to 5.3 min.", "Together these used 19 vCPU-hours.", "These runs were for 4 cuts of its faces together."]}}